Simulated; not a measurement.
{"material": "amorphous In₈₅Sn₁₀Ga₅ oxide", "family": "amorphous oxide semiconductors", "design": {"base": "In", "second": "Sn", "second_percent": 10, "third": "Ga", "third_percent": 5, "fourth": null, "fourth_percent": 0}, "nominal_atomic_percent": {"Ga": 1.96, "In": 33.33, "O": 60.78, "Sn": 3.92}, "method": "The learned potential PET-MAD-S 1.6 cooled 6 melts of about 102 atoms (starting temperature 3100 to 4000 K) at 72 to 640 K/ps, with its pressure corrected to DFT's, to 45% of their starting temperature, and then to 300 K in a few ps. r²SCAN+rVV10 then relaxed each glass's atoms and volume at 0 K. Springs kept the hot anions from pairing. So fast a quench leaves more disorder than a real glass has, and the composition may really crystallise or unmix. VASP then calculated the cells in r²SCAN+rVV10 at one k-point, without spin. A cell counts as relaxed if no force is over 0.15 eV/Å. A learned potential proposes how the ions follow a strain or a field, and directions in which it slides are pinned. That can leave one cell's modulus a fifth too high. The moduli are Voigt's averages, an upper bound. Neighbours are counted within 1.32 times the cation's usual distance to its three nearest anions, and their means are over the cations. The mean bond length averages each kind of bond's median. The formation energy is from the elements' crystals and molecules, whose runs had their own cutoff and k-meshes, with no correction. The electrons' responses are plain r²SCAN's. ε∞ is from our DFT code, by perturbation theory on a 3×3×3 mesh, with the cells as VASP had relaxed them. The ions' part of κ is VASP's, with Born charges from a finite field at one k-point. The spectrum is VASP's, of independent electrons on a 3×3×3 mesh, with the empty bands raised by HSE06's shift. Tauc's line is fitted where α is 30,000 to 200,000 per cm, and no gap is given where it ends well below the cells' lowest transitions. The index is at 633 nm, from our DFT code's ε∞, with that spectrum's dispersion.", "check_against_measurements": {"summary": "Against measurements on dense films and bulk glasses of oxides and oxynitrides, this method's mean error, and its root-mean-square error in a change, were: density 1% low and 5% (45 cases); Young's modulus 18% low and 21% (29 cases); index 1% high and 3% (34 cases); dielectric constant κ 3% low and 37% (76 cases); Tauc gap 13% low and 23% (31 cases, and 1 with no value). Over amorphous materials of all sorts, they were 1% high and 2% for 50 bond lengths, and 1% high and 13% for 53 coordination numbers. No formation energy or thermal conductivity was compared. Those cases had ε∞ from VASP's finite field at one k-point, so the index and κ with our DFT code's ε∞ haven't been compared with measurements.", "properties": {"density": {"bar": "met", "least_change_taken_as_resolved": "12%"}, "Young's modulus": {"bar": "missed, with an error in a change of 21% (23% among films), against a bar of 11% and 64% for predicting no change", "least_change_taken_as_resolved": "26%"}, "refractive index": {"bar": "missed, with an error in a change of 4.1% among films, against a bar of 3.5% and 19% for predicting no change", "least_change_taken_as_resolved": "7%"}, "dielectric constant κ": {"bar": "missed, with an error in a change of 37% (45% among films), against a bar of 15% and 90% for predicting no change", "least_change_taken_as_resolved": "57%"}, "mean bond length": {"bar": "missed, with an error in a change of 2.7% among films, against a bar of 2% and 22% for predicting no change", "least_change_taken_as_resolved": "4%"}, "mean coordination number": {"bar": "missed, with an error in a change of 13% (15% among films), against a bar of 10% and 69% for predicting no change", "least_change_taken_as_resolved": "17%"}}}, "density_g_per_cm3": {"mean": 6.836, "standard_error": 0.049, "cells": 6}, "youngs_modulus_gpa": {"mean": 112.541, "standard_error": 4.862, "cells": 6}, "refractive_index": {"mean": 2.191, "standard_error": 0.004, "cells": 4}, "static_dielectric_constant": {"mean": 15.6, "standard_error": 0.273, "cells": 4}, "mean_coordination": {"mean": 5.683, "standard_error": 0.053, "cells": 6}, "mean_bond_length_angstrom": {"mean": 2.143, "standard_error": 0.004, "cells": 6}, "formation_energy_ev_per_atom": {"mean": -1.79, "standard_error": 0.008, "cells": 6}, "reuss_lower_bound_on_youngs_modulus_gpa": 104.505, "neighbours": {"Ga": {"O": {"number": 4.667, "median_distance_angstrom": 1.896}}, "In": {"O": {"number": 5.74, "median_distance_angstrom": 2.165}}, "O": {"Ga": {"number": 0.151, "median_distance_angstrom": 1.896}, "In": {"number": 3.148, "median_distance_angstrom": 2.165}, "Sn": {"number": 0.368, "median_distance_angstrom": 2.058}}, "Sn": {"O": {"number": 5.708, "median_distance_angstrom": 2.058}}}, "notes_on_the_results": {"remarks": ["2 of the 6 melts showed Bragg peaks at first, and ended amorphous only when cooled again, faster.", "HSE06's highest filled and lowest empty levels at Γ, which may be a defect's, lie 1.95, 2.22, 1.82, 2.26 eV apart in the cells. It puts the six levels on each side of the gap 1.06 eV further apart, on average, than r²SCAN does.", "No Tauc gap is given, since the fitted line ends below the cells' lowest transitions.", "The cells' own indices are 2.199, 2.195, 2.189, 2.182, and those cells' mean density is 6.803 g/cm³.", "These cells' mean spectrum absorbs at the index's wavelength (α is about 2,000 cm⁻¹), so that figure is the real part."]}, "run_times": ["r²SCAN response to a field in our DFT code, 4 runs (102 atoms): 28 to 36 s each on one H100."]}